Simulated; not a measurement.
{"formula": "Ag2CdSnS4", "space_group": "I-42m", "property": "point defect", "of": {"defect": "Ag on Cd's site"}, "method": {"name": "DD-RSH-CAM supercell at one k-point, with the atoms held where r²SCAN+rVV10 left them after a search in PBEsol, and corrected for its size", "program": "VASP 6.6.1, with our DFT code for the band gap and the permittivities, and pydefect 0.10.1 for the correction", "known_error": "This sort of defect wasn't checked systematically, but donors' levels deeper than 0.1 eV were 0.4 eV from measured ones on average, and anion vacancies' 0.2 eV."}, "notes": ["Charges from +1 to −3 were calculated, in a supercell of 48 atoms whose images lie 10.8 Å apart. There, at one mean-value k-point, away from Γ, VASP relaxed 14 defect structures with PBEsol, and then, with r²SCAN+rVV10, the best at each charge that the defect held. A relaxation stops, often at its first step in the second functional, once it is predicted to gain under 4 meV more in the first or 8 meV in the second, and that gain is counted. One that runs out of steps may have up to 50 meV left. The size correction (after Kumagai and Oba) uses a static permittivity of 9.0 to 10.2 by axis.", "The remaining notes are on the crystal's structure and ground state.", "r²SCAN+rVV10 puts Cu's and Ag's filled d levels too high, so such a compound's gap is typically 0.6 to 1.1 eV too narrow, and can close."], "caution": "Some of these results are doubtful; see the notes after them.", "structure": {"cell": {"a": 5.705, "c": 11.887}, "sites": [["Ag", "4d", 0, 0.5, 0.25], ["Cd", "2a", 0, 0, 0], ["Sn", "2b", 0, 0, 0.5], ["S", "8i", 0.24, 0.24, 0.3784]], "relaxed_in": "r²SCAN+rVV10", "starting_structure": "a calculated one from the Alexandria database"}, "values": {"stable_charges": null, "transition_levels": null}, "ground_state": {"method": "r²SCAN+rVV10", "program": "our DFT code", "energy_above_hull_meV_per_atom": 13, "magnetic_order": "none"}, "notes_on_the_results": {"notes": ["VASP then ran DD-RSH-CAM on three of the defect's structures and on the perfect cell, with the atoms held. Those are the states that were stable in r²SCAN or might become so, and the hybrid hasn't tested any other charge. The valence-band top is the perfect cell's highest level, moved by r²SCAN's step from its k-point to the true top, and the gap of 1.7 eV is DD-RSH-CAM's by our DFT code. These values leave out spin–orbit coupling, which narrows the ground state's gap by 0.03 eV. DD-RSH-CAM's share of exact exchange falls from 100% at short range to 14% at long range, which is the inverse of the crystal's electronic permittivity, and is half way between at 0.4 Å.", "Its levels in DD-RSH-CAM aren't settled, since at a charge of +1 and 0 a carrier has a wide orbital, which in so small a cell gains up to 0.2 eV too much by exchange with itself.", "Counting from the valence-band top, the study from r²SCAN+rVV10's energies, in HSE06's gap of 1.3 eV, has (0/−1) at 0.17 eV. That puts (0/−1) 1.14 eV below HSE06's conduction-band bottom.", "These further numbers aren't settled. By DD-RSH-CAM's own states, at +1, 0 and −1, (+1/0) lies 0.08 eV above the valence-band top, and (0/−1) lies 0.40 eV above the valence-band top. The energy of so spread a hole depends on the cell. At its one k-point, the perfect crystal's highest filled level lies 0.08 eV below the valence-band top, and the hole gains up to 0.25 eV by exchange with itself.", "The remaining notes are on the crystal's structure and ground state.", "Another structure of this formula, one from OQMD in space group Pc, lies 7 meV per atom below the crystal."]}, "run_times": {"this_property": ["Our DFT code, r²SCAN DFPT permittivity and Born charges with their ground state (8 atoms, 200 k-points, 600-point k-mesh for the density and further k-points of its own for the field's response): 33 s on 16 vCPUs (AMD EPYC).", "Our DFT code, RPA@r²SCAN dielectric matrix at one q-point with its ground state (8 atoms, 4 k-points, 807 empty bands, 150 eV screening cutoff): 17 s on 16 vCPUs (AMD EPYC).", "Our DFT code, DD-RSH-CAM single point (8 atoms, 75 k-points): 33 s on 16 vCPUs (AMD EPYC).", "Our DFT code, DD-RSH-CAM's screened stand-in single point with band energies (8 atoms, 75 k-points, bands at 1 k-point): 56 s on 16 vCPUs (AMD EPYC).", "Our DFT code, r²SCAN single point, 2 runs (8 atoms): 8 s (75 k-points) and 12 s (200 k-points) on 4 vCPUs (AMD EPYC).", "Our DFT code, r²SCAN single point with band energies, 3 runs (8 atoms): from 11 s (5×5×5 k-mesh, bands at 4 k-points) to 25 s (147 k-points, bands at 70 k-points) on 4 vCPUs (AMD EPYC), summing to 48 s.", "Our DFT code, HSE06 single point with band energies (8 atoms, 75 k-points, bands at 1 k-point): 40 s on 16 vCPUs (AMD EPYC).", "Our DFT code, r²SCAN DFPT Γ-point phonons, permittivity and Born charges with their ground state (8 atoms, 200 k-points, 600-point k-mesh for the density and further k-points of its own for the field's response): 59 s on 16 vCPUs (AMD EPYC).", "pydefect, finite-size charge corrections, 16 runs: 2 to 5 s each on 4 vCPUs (AMD EPYC), summing to 60 s.", "Its runs, timed or not, include those on the perfect crystal, and the semilocal search for the defect's structures."]}}